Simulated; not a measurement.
{"formula": "BaCaMoF7", "space_group": "P2_1/c", "property": "Bader charges", "method": {"name": "r²SCAN+U (U = 2.7 eV on Mo), with Bader's analysis of the density", "program": "our DFT code", "known_error": "In our tests on over 100 crystals, our DFT code's and VASP's mean charges of an element differed by 0.01 e in the median, and by about 0.3 e at most, in perchlorates, where our DFT code's match a calculation with all the electrons."}, "notes": ["A Bader charge is not an oxidation state: in a salt it's usually smaller, and in an alloy it also counts how the atoms share the space.", "Our own script averages the atoms' charges, and gives any maximum of the density on a bond between two like atoms of a non-metal or metalloid to those atoms.", "The remaining notes are on the crystal's structure and ground state.", "The gap in r²SCAN+U may be too narrow, but a U on Mo or W can also open a gap in a crystal that is really a metal.", "r²SCAN+U can choose the wrong magnetic order, or give one to a crystal that really has none."], "caution": "The crystal's structure or ground state is in some doubt; see the notes after the results.", "structure": {"cell": {"a": 5.709, "b": 10.951, "c": 9.654, "beta": 90.92}, "sites": [["Ba", "4e", 0.2264, 0.1512, 0.4772], ["Ca", "4e", 0.198, 0.5724, 0.3594], ["Mo", "4e", 0.3063, 0.6558, 0.704], ["F", "4e", 0.0053, 0.7432, 0.7758], ["F", "4e", 0.086, 0.5177, 0.1476], ["F", "4e", 0.1581, -0.008, 0.102], ["F", "4e", 0.2137, 0.7361, 0.519], ["F", "4e", 0.3869, 0.1067, 0.8908], ["F", "4e", 0.4139, 0.5577, 0.8746], ["F", "4e", 0.4891, 0.6928, 0.275]], "relaxed_in": "r²SCAN+U (U = 2.7 eV on Mo)", "starting_structure": "a calculated one from the Materials Project"}, "values": {"mean_charges_e": {"Ba": 1.76, "Ca": 1.69, "Mo": 2.15, "F": -0.8}, "mean_basin_volumes_Å3": {"Ba": 24.5, "Ca": 11.6, "Mo": 12.6, "F": 14.6}}, "ground_state": {"method": "r²SCAN+U", "program": "our DFT code", "energy_above_hull_meV_per_atom": 24, "magnetic_order": "ferromagnetic", "kind_of_order_is_decided_in_this_method": false}, "notes_on_the_results": {"notes": ["The remaining notes are on the crystal's structure and ground state.", "The crystal's relaxation moved far from the starting structure.", "The magnetic order is undecided, since the lowest states are too close to rank with confidence."]}, "run_times": {"this_property": ["Our DFT code, r²SCAN+U single point with Bader charges (40 atoms, 72 k-points, spin-polarised): 47 s on 16 vCPUs (AMD EPYC)."]}}